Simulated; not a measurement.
{"formula": "SrAg2In2", "space_group": "I4/mmm", "property": "orbital make-up of the electronic states", "method": {"name": "r²SCAN, with Löwdin's projections of the states", "program": "our DFT code", "known_error": "In our tests on 61 crystals, our DFT code and VASP agreed within 0.05 eV on a centre and 1 point on a share nine times in ten, but another choice of orbitals often changes a share by 10 to 60% of itself, and typically moves a centre by 0.1 eV, or by 0.3 for an early metal's d and 0.7 for a metal's p."}, "notes": ["Our DFT code projects the states on free atoms' orbitals, made orthogonal by Löwdin's method, and our own script averages over energy, so counts and shares are approximate.", "A shell's centre is the mean energy of the middle 80% of its filled states, over all its element's atoms, and its marks are the means around their 10% and 90% points. Its count includes its share of the bonds, so a formally empty shell has one too.", "Energies are from the Fermi level, and states are counted down to −12 eV, or −17 for In 5s and In 5p. A shell may have gaps between its marks, so its centre is a mean and needn't be a level. Weight in a distant band can pull a mark far out, and the centre too.", "Densities of states are of both spins, and are converged to about 5%, except beside narrow peaks and in dips. Those at the Fermi level are averaged over about 0.1 eV, so beside a steep edge they take in its tail.", "The rest of the states lies in shells that aren't named, such as most elements' outer s, or in no orbital, as between the atoms. Most metals' empty p shells aren't projected on, so their neighbours' counts and shares take in part of that weight.", "The empty d shell of Sr is projected on for the shares, and not for the counts.", "The d shell of Sr is wide enough to take in part of the neighbours' states, so its weight at the Fermi level can be too high.", "These states are calculated without spin–orbit coupling, which would split In 5p."], "caution": "The crystal's structure or ground state is in some doubt; see the notes after the results.", "values": {"filled_shells": {"Ag 4d": {"electrons_per_atom": 9.8, "centre_eV": -5.09, "lower_mark_eV": -5.7, "upper_mark_eV": -4.5}, "In 5s": {"electrons_per_atom": 1.4, "centre_eV": -5.7, "lower_mark_eV": -7.7, "upper_mark_eV": -1.4}, "In 5p": {"electrons_per_atom": 2.7, "centre_eV": -2.3, "lower_mark_eV": -5.7, "upper_mark_eV": -0.3}}, "states_at_the_fermi_level_per_eV_per_atom": 0.43, "mean_states_per_eV_per_atom_in_ranges_from_the_fermi_level": {"−1.5 to 0 eV": 0.43, "−0.3 to 0 eV": 0.43, "0 to 0.3 eV": 0.45, "0 to 1.5 eV": 0.39}, "shares_at_the_fermi_level_percent": {"In 5p": 55, "Sr 4d": 25, "In 5s": 6, "Ag 4d": 5, "the rest": 10}, "states_at_the_fermi_level_per_eV_per_atom_of_its_element": {"Sr 4d": 0.54, "Ag 4d": 0.055, "In 5s": 0.062, "In 5p": 0.59}}, "structure": {"cell": {"a": 4.945, "c": 10.6}, "sites": [["Sr", "2a", 0, 0, 0], ["Ag", "4d", 0, 0.5, 0.25], ["In", "4e", 0, 0, 0.3668]], "relaxed_in": "r²SCAN", "starting_structure": "a calculated one from the Open Quantum Materials Database"}, "ground_state": {"method": "r²SCAN", "program": "our DFT code", "energy_above_hull_meV_per_atom": 55, "magnetic_order": "none"}, "notes_on_the_results": {"notes": ["Within 1.5 eV of the Fermi level the density of states, per eV and atom and averaged over about 0.1 eV, is highest (0.48) at −1.20 eV. Within 1.5 eV of the Fermi level it is lowest (0.31) at the upper end of that range.", "The remaining notes are on the crystal's structure and ground state.", "Another structure of this formula, one built by analogy with a form of SrAu₂In₂, in space group Pnma, lies 30 meV per atom below the crystal."]}, "run_times": {"this_property": ["Our DFT code, r²SCAN single point with density of states, 2 runs (5 atoms, 8×8×8 k-mesh, 15×15×15 k-mesh for the density of states): 39 to 40 s each on 4 vCPUs (Intel Xeon).", "Of these, the runs added for the analysis of the shells (methods run: r²SCAN) used 2.6 vCPU-minutes.", "Of these, the runs added for the analysis of the Fermi level (methods run: r²SCAN) used 2.7 vCPU-minutes.", "A calculation may also rest on runs that weren't added for it."]}}